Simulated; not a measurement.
{"title": "A matched pair for the selective deposition of TiN: TiBr₄, with BuSH as the inhibitor, on TiN(100) and on Si₃N₄", "precursor": "TiBr₄ [titanium tetrabromide]", "inhibitor": "BuSH [butanethiol]", "series": ["Selective deposition: each precursor, after BuSH [butanethiol], on two surfaces. The first is bare TiN(100), and the second is amorphous Si₃N₄ with 4.3 NH₂ and 4.3 NH per nm²"], "method": "Plane-wave PAW DFT, on periodic slabs. Learned potentials quenched any glass and proposed the poses and paths, and r²SCAN+rVV10 refined the lowest, so it gives the structures, bond lengths and charges. The other functionals' energies are single points on those structures, with hybrids only where the slab has a gap. A lower pose or path may exist, and only a few sorts of first reaction were searched. On a layer those were up to three sorts at what is left of the surface, and one attack on the inhibitor.", "known_errors": "Such calculations failed our test of whether they predict a measured selectivity. A kinetic rule, which we fixed beforehand, turned their energies into a call of growth on one surface, on the other, or with no selectivity. It was right for 22 of 50 published cases (44%), where always saying “no selectivity” is right for 25. Of the 25 selective cases it got 6 and had 3 backwards, and it called 9 of the other 25 selective. Where all the functionals agreed it was right for 19 of 38. On 24 further cases it got 11, as does that same guess. This tests the slabs, the energies and that rule together, and says nothing of any one energy's accuracy. The simpler comparisons of rates that are given here weren't tested themselves, and neither they nor the methods' agreement should be read as a forecast of whether or where a film grows. Each surface is one small, ideal patch, which is taken to stay as it is. A rate is that of the most reactive site that was found, however scarce, so a face with few such sites can seem as reactive as one with many. Steps, grain boundaries, dirt, later reactions, the precursor's decomposition in the gas and the growth of nuclei are left out, so a ratio of first steps' rates isn't a film's selectivity. This method's transition states missed our check against measurements: r²SCAN+rVV10 put 18 of 19, mostly of small molecules on silicon and metals, lower against the gas than experiments do, and was off by 0.38 eV on average (76% of their mean size, or 3.7 decades in a rate at 250 °C), and rev-vdW-DF2 by 0.30 eV (59%). A second check judged r²SCAN+rVV10's mean errors by pass marks that we fixed beforehand. Its measurements are mostly of small molecules, and its desorptions mostly of weakly bound ones, near 200 K. The 55 free-energy barriers to desorption from metals were 22% off, mostly too high, which passes, but is no better than guessing one value for all (rev-vdW-DF2 was 30% off, mostly too low, and misses). Without Au and Ag r²SCAN+rVV10's error is 32%, which would miss. The 31 on bare oxides and graphite were 18% off, which passes (rev-vdW-DF2 was 29% off, and misses). The 20 prefactors of desorption were 1.5 decades off, mostly too high, which only just passes, but is no better than guessing one value for all. The 16 free-energy barriers to a first reaction on metals were 26% off, mostly too low, which misses (rev-vdW-DF2 was 26% off, mostly too low, and misses). The 14 free-energy barriers to a layer's decomposition on metals were 51% off, mostly too high, which misses, and is no better than guessing one value for all (rev-vdW-DF2 was 50% off, and misses). The worst was four times too high, in a perfect layer that left its fragments no free site, and 3 more layers gave no value. The 10 chances that a precursor reacts at a collision were 4.2 decades off, too high in 8, which misses, and is no better than guessing one value for all (rev-vdW-DF2 was 4.0 decades off, too high in 8, and misses). About half of those references are our estimates from the dose that saturates a face, whereas the calculation is for its best site. The 12 chances that H₂ or CH₄ reacts at a collision with a metal were 1.6 decades off, too high in 12, which passes (rev-vdW-DF2 was 1.0 decades off, too high in 10, and passes). The 43 full layers' densities were 27% off, which misses. On metals the outcome was right for 42 of 43 molecules that react on heating, and 18 of 27 that leave whole, which misses. Another 5 of its slowest cases hadn't ended. No rate was checked for a precursor of Mo, Ru or Hf, on a native oxide, or for any precursor on a layer. The Si₃N₄ slab isn't in its lowest form. The values here count from the slab as it was prepared, unless they say otherwise.", "definitions": "Energies are electronic ones, in eV, with no zero-point term. A binding energy, a top and a reaction energy count from the surface and the molecule apart, and are negative where they lie lower. A reaction's top is its highest saddle, or what stands in for one, and its products may lie higher still. Its barrier is that top above the whole molecule's bound state, as it's given. No barrier was searched between that state and the gas or a path's start, so the desorption barrier is taken as the binding's size. A reaction's values are those of the site where its path was followed, and its product may lie lower at another. A table of the fastest reaction's rates takes each method's own fastest at each temperature. Where an earlier saddle is given, though, it does lie between the gas and the bound state, and the top is the highest after it. But on a layer each reaction's way in from the gas was followed too, and gives the top where it's the harder step. A layer's loss counts from the intact layer, with any co-reactant apart. It's that of one of the better-held molecules, so a weaker one may go sooner, and the last ones later. A method that has no value for it is given r²SCAN+rVV10's in the fates. Those and the uptakes are a freshly dosed layer's, before any co-reactant. A star marks what is bound to the surface, and ·H a molecule or ligand that has taken up a hydrogen.", "rates": {"about": "Rates are by transition-state theory, from each named method's energies on r²SCAN+rVV10's structures, with a value for each temperature. The spread is the range of the methods' logarithms. rev-vdW-DF2 and optB88-vdW are close kin, so their agreement shows little. Gases are ideal, with their translation, rigid rotation, symmetry number and spin. Calculated vibrations are r²SCAN+rVV10's harmonic ones, of the whole molecule and of the surface's light atoms that it engages. A small imaginary one counts as real, and any under 50 cm⁻¹ is raised to that. Vibrations from the clean face are r²SCAN+rVV10's harmonic ones for the same sort of state without the inhibitor, so they leave out any entropy that crowding takes. Estimated vibrations come from a rule of ours, which turns a gas's rigid motions into soft vibrations and is fitted to calculated ones, so their prefactors are only typical ones. On 919 calculated states, most of them outside that fit, it misses the free energy's thermal part by 12% on average (about 13-fold in a rate at 280 °C), and by far more with bulky ligands, so it's shifted to match a like calculated state where there is one. Every site is taken to cover 0.2 nm², to match the calculated one, to ignore its neighbours and to trap each molecule that strikes it while it's empty. Desorption follows from that by detailed balance. Where an earlier saddle lies between the gas and the bound molecule, desorption has to cross that too. “At once” marks a constant over kT/h, about 10¹³ s⁻¹, where this theory fails and no spread is given. A reaction's rate is how fast an unreacted site is converted for good, if that were its only reaction. A product can fall back until its by-product leaves, or until a further step uses it up, which is assumed to take a second. Only the time that a site spends unreacted is counted, so a rate can exceed that step's. A layer's group that leaves as a molecule counts as lost only once it's in the gas. An H atom that splits off an arriving molecule on a metal is assumed not to return. The rate includes the wait for a molecule, so it can't exceed the collisions, and methods that all reach that limit may still differ on the barrier. Tunnelling, other conformers and a weakly bound molecule's free gliding are left out, so the spread isn't the whole error. These are single steps on an ideal face, and not rates of growth.", "celsius": [250, 400, 550], "pressures_Pa": {"precursor": 10, "inhibitor": 100}}, "surfaces": {"TiN(100)": {"is": "bare TiN(100)", "work_function_eV": {"r²SCAN+rVV10": 2.79}}, "Si₃N₄": {"is": "amorphous Si₃N₄ with 4.3 NH₂ and 4.3 NH per nm²", "note": "This is one patch of 1.2 nm² of one glass, whose sites differ from each other and from other patches'. Its top has tetrahedra that share an edge, which may be unusually reactive.", "slab's_band_edges_from_the_vacuum_eV": {"r²SCAN+rVV10": {"highest_filled": -4.53, "lowest_empty": -0.76}, "HSE06-D3(BJ)": {"highest_filled": -5.15, "lowest_empty": -0.75}}}}, "precursor_on_the_clean_surfaces": {"TiN(100)": {"cell": "1.16 nm², 104 atoms before the gas, 3×3 k-points and 510 eV", "whole_molecule": {"held_by": "1 bond between its Ti and the face's N and 4 bonds between its Br and the face's Ti", "shortest_distances_Å": {"its Ti to the face's N": 1.96, "its Br to the face's Ti": 2.66}, "its_most_stretched_bond": "Ti–Br, by 9%", "bader_charge_of_the_bound_molecule_e": -0.92, "binding_energy_eV": {"r²SCAN+rVV10": -4.35, "rev-vdW-DF2": -3.79, "optB88-vdW": -3.95, "spread": "0.56 eV (13%)"}, "vibrations": "calculated", "desorption": {"log10_prefactor_per_second_at_400_C": 18.0, "log10_rate_constant_per_second": {"r²SCAN+rVV10": [-22.5, -13.5, -7.7], "rev-vdW-DF2": [-17.1, -9.3, -4.3], "optB88-vdW": [-18.7, -10.5]}}}, "fastest_reaction_by_r²SCAN+rVV10_at_400_C": {"equation": "TiBr₄ → TiBr₃* + Br*", "doubts": ["Some of these results are doubtful; see the notes after them."], "sort": "scission of its Ti–Br bond", "lengths_at_its_top_Å": {"Ti–Br, parting": 3.96}, "bader_charge_of_the_gas's_atoms_at_its_end_e": -1.05, "reaction_energy_eV": {"r²SCAN+rVV10": -3.52, "rev-vdW-DF2": -2.87, "optB88-vdW": -3.08, "spread": "0.65 eV (18%)"}, "vibrations": "calculated", "log10_prefactor_per_second_at_400_C": 13.3, "notes_on_the_results": {"doubts": ["By r²SCAN+rVV10 at 400 °C its product mostly falls back, so its rate rests on the assumed further step, and would be higher if that is quicker."]}}}, "Si₃N₄": {"cell": "1.16 nm², 105 atoms before the gas, 1×1 k-points and 510 eV", "doubts": ["Some of these results are doubtful; see the notes after them."], "whole_molecule": {"held_by": "1 bond between its Ti and the face's N and 3 hydrogen bonds between its Br and the face's H", "shortest_distances_Å": {"its Ti to the face's N": 1.83, "its Br to the face's H": 2.37}, "its_most_stretched_bond": "Ti–Br, by 11%", "bader_charge_of_the_bound_molecule_e": -0.46, "binding_energy_eV": {"r²SCAN+rVV10": -1.78, "rev-vdW-DF2": -1.56, "optB88-vdW": -1.75, "HSE06-D3(BJ)": -2.26, "ωB97M-V": -1.95, "spread": "0.70 eV (39%)"}, "vibrations": "calculated", "desorption": {"log10_prefactor_per_second_at_400_C": 13.4, "log10_rate_constant_per_second": {"r²SCAN+rVV10": [1.6, 4.3, 6.0], "rev-vdW-DF2": [3.3, 5.6, 7.0], "optB88-vdW": [2.1, 6.7], "HSE06-D3(BJ)": [-2.7, 1.8, 4.5], "ωB97M-V": [-0.2, 2.8, 4.7]}}}, "fastest_reaction_by_r²SCAN+rVV10_at_400_C": {"equation": "N–H* + TiBr₄ → N–TiBr₃* + HBr", "doubts": ["Some of these results are doubtful; see the notes after them."], "sort": "exchange of its Br with the face's N–H", "lengths_at_its_top_Å": {"N–H, parting": 3.49, "Ti–Br, parting": 4.54, "Ti–N, forming": 1.83}, "earlier_saddle_on_the_way_to_the_bound_molecule_eV": {"r²SCAN+rVV10": -0.49, "rev-vdW-DF2": -0.44, "optB88-vdW": -0.59, "HSE06-D3(BJ)": -0.82, "ωB97M-V": -0.46, "spread": "0.38 eV (78%)"}, "reaction_energy_with_the_by_product_in_the_gas_eV": {"r²SCAN+rVV10": -0.32, "rev-vdW-DF2": -0.25, "optB88-vdW": -0.4, "HSE06-D3(BJ)": -0.68, "ωB97M-V": -0.53, "spread": "0.43 eV (134%)"}, "desorption_barrier_of_the_by_product_eV": {"r²SCAN+rVV10": 0.78, "rev-vdW-DF2": 0.72, "optB88-vdW": 0.75, "HSE06-D3(BJ)": 0.89, "ωB97M-V": 0.65, "spread": "0.24 eV (31%)"}, "vibrations": "calculated and estimated", "log10_prefactor_per_second_at_400_C": 13.6, "notes_on_the_results": {"doubts": ["Its saddle is very loose, or another motion's.", "The bound molecule, or a like form of it, lies on its path, past a saddle at -0.49 eV in r²SCAN+rVV10. That saddle counts in the rate from the gas and in desorption, though another way in might be lower. The top that is given is the highest after it, and its vibrations are estimated.", "At its path's end the HBr has given its proton to another atom, so its desorption energy includes its forming again."]}}, "notes_on_the_results": {"doubts": ["One of the face's protons moved to, or well towards, another atom under the bound molecule. The binding includes that, and no barrier to it was searched for."]}}}, "inhibitor_on_the_clean_surfaces": {"TiN(100)": {"cell": "1.16 nm², 104 atoms before the gas, 3×3 k-points and 510 eV", "whole_molecule": {"held_by": "1 bond between its S and the face's Ti", "shortest_distances_Å": {"its S to the face's Ti": 2.68}, "bader_charge_of_the_bound_molecule_e": -0.04, "binding_energy_eV": {"r²SCAN+rVV10": -1.06, "rev-vdW-DF2": -0.93, "optB88-vdW": -1.07, "spread": "0.14 eV (13%)"}, "vibrations": "calculated", "desorption": {"log10_prefactor_per_second_at_400_C": 17.3, "log10_rate_constant_per_second": {"r²SCAN+rVV10": [8.3, 10.3, 11.6], "rev-vdW-DF2": [9.6, 11.3, 12.4], "optB88-vdW": [8.2, 10.3, 11.5], "spread": [1.4, 1.0, 0.9]}}}, "fastest_reaction_by_r²SCAN+rVV10_at_400_C": {"equation": "BuSH → SBu* + H*, by S–H scission, with the H going to the face's N", "doubts": ["Some of these results are doubtful; see the notes after them."], "sort": "scission of its S–H bond at the face's N", "lengths_at_its_top_Å": {"S–H, parting": 1.55, "H–N, forming": 1.45}, "bader_charge_of_the_gas's_atoms_at_its_end_e": -0.27, "vibrations": "calculated and estimated", "log10_prefactor_per_second_at_400_C": 13.5, "notes_on_the_results": {"doubts": ["By r²SCAN+rVV10 at 400 °C its H could return within a second, so its rate holds only if that H is carried off."]}}, "other_reactions": [{"equation": "BuSH → SBu* + H*, by S–H scission, on the face's metal atoms"}, {"equation": "BuSH → SH* + C₄H₉*", "notes_on_the_results": {"doubts": ["At 400 °C its product mostly falls back."]}}]}, "Si₃N₄": {"cell": "1.16 nm², 105 atoms before the gas, 1×1 k-points and 510 eV", "whole_molecule": {"held_by": "1 hydrogen bond between its H and the face's N and 1 hydrogen bond between its S and the face's H", "shortest_distances_Å": {"its H to the face's N": 2.03, "its S to the face's H": 2.5}, "bader_charge_of_the_bound_molecule_e": -0.04, "binding_energy_eV": {"r²SCAN+rVV10": -0.77, "rev-vdW-DF2": -0.71, "optB88-vdW": -0.87, "HSE06-D3(BJ)": -0.88, "ωB97M-V": -0.77, "spread": "0.17 eV (22%)"}, "vibrations": "calculated", "desorption": {"log10_prefactor_per_second_at_400_C": 17.1, "log10_rate_constant_per_second": {"r²SCAN+rVV10": [10.9, 12.3, 13.2], "rev-vdW-DF2": [11.5, 12.8, "at once"], "optB88-vdW": [9.9, 11.6, 12.6], "HSE06-D3(BJ)": [9.8, 11.5, 12.5], "ωB97M-V": [10.9, 12.3, 13.2], "spread": [1.7, 1.3, null]}}}, "fastest_reaction_by_r²SCAN+rVV10_at_400_C": {"equation": "NH₂* + BuSH → SBu* + NH₃", "sort": "condensation of its S–H with the face's N–H group", "lengths_at_its_top_Å": {"S–H, parting": 2.42, "H–N, forming": 1.02, "Si–S, forming": 2.84}, "reaction_energy_with_the_by_product_in_the_gas_eV": {"r²SCAN+rVV10": -0.19, "rev-vdW-DF2": -0.22, "optB88-vdW": -0.29, "HSE06-D3(BJ)": -0.34, "ωB97M-V": -0.2, "spread": "0.15 eV (79%)"}, "the_same_with_the_product_settled_to_a_lower_form_which_the_rates_do_not_use_eV": {"r²SCAN+rVV10": -0.32, "rev-vdW-DF2": -0.33, "optB88-vdW": -0.42, "HSE06-D3(BJ)": -0.46, "ωB97M-V": -0.36, "spread": "0.14 eV (44%)"}, "desorption_barrier_of_the_by_product_eV": {"r²SCAN+rVV10": 0.54, "rev-vdW-DF2": 0.51, "optB88-vdW": 0.57, "HSE06-D3(BJ)": 0.56, "ωB97M-V": 0.55, "spread": "0.06 eV (11%)"}, "vibrations": "calculated", "log10_prefactor_per_second_at_400_C": 11.5}, "other_reactions": [{"equation": "BuSH → SBu* + H*, by S–H scission, opening one of the face's Si–N bonds", "notes_on_the_results": {"doubts": ["At 400 °C its product mostly falls back."]}}]}}, "inhibitor_layers": {"TiN(100)": {"form": "a layer of C₄H₉S from BuSH, held by S–Ti bonds (BuSH → C₄H₉S* + ½ H₂)", "doubts": ["Some of these results are doubtful; see the notes after them."], "molecules_in_the_cell": 10, "molecules_per_nm2": 5.6, "height_Å": 7.6, "bonds_to_the_face": {"S–Ti": {"for_each_molecule": 1.8, "mean_Å": 2.59}}, "share_of_the_face_hidden_from_above": 1.0, "widest_opening_from_above_Å": 0.1, "widest_opening_with_one_missing_Å": 0.3, "energy_of_adding_the_first_eV": {"r²SCAN+rVV10": -1.57, "rev-vdW-DF2": -1.33, "optB88-vdW": -1.49, "spread": "0.24 eV (15%)"}, "loss_by_heat": {"equation": "C₄H₉S* → C₄H₉* + S*", "doubts": ["Like thiolates on this face pass their alkyl to a neighbour's S, over far lower tops. No such path was calculated here, so the layer may go sooner than this.", "Some of these results are doubtful; see the notes after them."], "reaction_energy_eV": {"r²SCAN+rVV10": 2.25, "rev-vdW-DF2": 2.47, "optB88-vdW": 2.38, "spread": "0.22 eV (10%)"}, "vibrations": "calculated and estimated", "notes_on_the_results": {"doubts": ["By r²SCAN+rVV10 at 400 °C its product mostly falls back, so its rate of crossing is an upper limit on its decomposing by this path.", "A stretch of its way has no located saddle, and a higher one may lie there.", "In C₄H₉S* → C₄H₉* + S* nothing was followed to the gas. Its products lie where the path ended, which may be far above their lowest places. So the molecule may decompose nearly as fast as it crosses that top.", "The layer is crowded, in that its weakest molecule gains up to 0.6 eV less than a lone one in r²SCAN+rVV10. Any one molecule's loss can relieve that, so a fast loss may only thin the layer."]}}, "notes_on_the_results": {"doubts": ["The program warned of the cell with 8 molecules (density in vacuum).", "The program warned of the cell with 10 molecules (density in vacuum).", "The program warned of the cell with 11 molecules (density in vacuum)."]}}, "Si₃N₄": {"height_Å": 4.0, "bonds_to_the_face": {"S–Si": {"for_each_molecule": 1.0, "mean_Å": 2.16}}, "share_of_the_face_hidden_from_above": 0.75, "widest_opening_with_one_missing_Å": 5.9, "face's_protons_left_in_the_cell": {"N–H": 9}, "energy_of_adding_the_first_eV": {"r²SCAN+rVV10": -0.42, "rev-vdW-DF2": -0.42, "optB88-vdW": -0.54, "HSE06-D3(BJ)": -0.61, "ωB97M-V": -0.45, "spread": "0.19 eV (45%)"}, "notes_on_the_results": {"doubts": ["By r²SCAN+rVV10 this form wouldn't be taken up in 100 s at 100 Pa and then stay for a second, between 100 and 300 °C, so the layer may not form."]}}}, "precursor_on_a_full_layer": {"TiN(100)": {"cell": "1.78 nm², with 300 atoms in the slab and its layer, 2×2 k-points and a cutoff of 510 eV", "not_searched": ["The products of scission of its Ti–Br bond didn't keep their bonds as DFT relaxed them."], "whole_molecule": {"held_by": "no bond or hydrogen bond, going by distances", "shortest_distances_Å": {"its Ti to an inhibitor's H": 3.15}, "height_of_its_Ti_above_the_undisturbed_layer's_highest_heavy_atom_Å": 3.7, "bader_charge_of_the_bound_molecule_e": -0.18, "binding_energy_eV": {"r²SCAN+rVV10": -0.41, "rev-vdW-DF2": -0.35, "optB88-vdW": -0.51, "spread": "0.16 eV (39%)"}, "vibrations": "estimated", "desorption": {"log10_rate_constant_per_second": {"r²SCAN+rVV10": ["at once", "at once", "at once"], "rev-vdW-DF2": ["at once", "at once", "at once"], "optB88-vdW": ["at once", "at once", "at once"]}}}, "notes_on_the_results": {"doubts": ["The search met a form of the layer that lies 0.61 eV below the one that it was given, and its energies count from that."]}}, "Si₃N₄": "It wasn't calculated, since this layer isn't shown to stay at any of these temperatures, by any of the methods."}, "precursor_on_a_layer_with_one_molecule_missing": {"TiN(100)": {"cell": "1.78 nm², with 286 atoms in the slab and its layer, 2×2 k-points and a cutoff of 510 eV", "whole_molecule": {"held_by": "no bond or hydrogen bond, going by distances", "shortest_distances_Å": {"its Br to an inhibitor's H": 2.98}, "height_of_its_Ti_above_the_undisturbed_layer's_highest_heavy_atom_Å": 2.6, "bader_charge_of_the_bound_molecule_e": -0.19, "binding_energy_eV": {"r²SCAN+rVV10": -0.49, "rev-vdW-DF2": -0.42, "optB88-vdW": -0.61, "spread": "0.19 eV (39%)"}, "vibrations": "estimated", "desorption": {"log10_rate_constant_per_second": {"r²SCAN+rVV10": ["at once", "at once", "at once"], "rev-vdW-DF2": ["at once", "at once", "at once"], "optB88-vdW": [12.2, "at once", "at once"]}}}, "fastest_reaction_by_r²SCAN+rVV10_at_400_C": {"doubts": ["Some of these results are doubtful; see the notes after them."], "sort": "scission of its Ti–Br bond", "lengths_at_its_top_Å": {"Ti–Br, parting": 3.24}, "reaction_energy_eV": {"r²SCAN+rVV10": -0.71, "rev-vdW-DF2": -0.27, "optB88-vdW": -0.45, "spread": "0.44 eV (62%)"}, "vibrations": "from the clean face and estimated", "log10_prefactor_per_second_at_400_C": 12.0, "notes_on_the_results": {"doubts": ["By r²SCAN+rVV10 at 400 °C its product mostly falls back, so its rate rests on the assumed further step, and would be higher if that is quicker.", "Its saddle wasn't followed down to the reactants and the products.", "The search met a form of the layer that lies 0.19 eV below the one that it was given, and its energies count from that.", "The search moved inhibitors by up to 1.5 Å across the face, and the energies include that. No barrier to those moves was calculated, so the layer may block more than this shows.", "Other bonds changed too, or an inhibitor was pushed up, and the energies include that."]}}, "notes_on_the_results": {"doubts": ["The search met a form of the layer that lies 0.19 eV below the one that it was given, and its energies count from that."]}}, "Si₃N₄": "It wasn't calculated, since this layer isn't shown to stay at any of these temperatures, by any of the methods."}, "comparison": {"about": "These are calculated steps on ideal slabs, and no forecast of whether or where a film grows, even where the methods agree. A rule that we built on such steps called 22 of 50 published cases of selective deposition rightly (44%), where always saying “no selectivity” gets 25. What follows comes from the same states as the rates above. The precursor's uptake is how often an empty site gains it for at least a second. Where the bound molecule stays that long, every collision is assumed to count, less any that a calculated saddle before that state turns back. Otherwise it's the collisions times the chance of its likeliest reaction that leaves its central atom there. It has a range where a product can fall back or carry that atom off, or where the whole molecule, if it ignored its neighbours, would fill most sites but leaves within a second, as the further step that uses that state up takes a second or no time. Where r²SCAN+rVV10 has a by-product leave within that second, its calculated exit is the further step, and gives no range. By our own criterion the inhibitor stays where a lone molecule takes the layer's form within 100 s at 100 Pa, and then can't return to the gas within a second. A form that loses an H to a metal, or an acidic one to a bare metallic nitride's N or a metal's adsorbed O (whose hop to the metal is assumed), stays instead unless it's over 0.2 eV uphill in free energy, with that H adsorbed or gone as H₂ at 0.1 Pa, and always where we lack the H's energy. The layer is then taken to be complete, unless heat removes one of its molecules, or takes one over the top of a scission on a metal (other than a β hydrogen's), within a second, which may only thin it, and the precursor then has no rate. Nor has it where a form that wouldn't last crosses such a top, or loses one of two fragments other than H, sooner than it returns to the gas. Otherwise, where no form stays the surface is taken to be clean, though a few molecules may still break there, and where only another form does, whose layer wasn't calculated, the precursor has no rate. A layer is full by our own cut-off on what a further molecule gains, and a missing molecule's site is as it was before the inhibitor came. Further bonds, cross-links and reactions of a molecule's leftover ligands are left out, and only a few sorts of loss were searched. A form that has given off a by-product is assumed not to return, though on a hydroxylated oxide it might, by taking a neighbouring OH's proton.", "the_inhibitor's_fate": {"TiN(100)": {"note": "These leave out a possible way of decomposing, which wasn't searched.", "r²SCAN+rVV10": ["stays", "stays", "stays unless it decomposes"], "rev-vdW-DF2": ["stays", "stays", "stays unless it decomposes"], "optB88-vdW": ["stays", "stays", "stays unless it decomposes"]}, "Si₃N₄": {"r²SCAN+rVV10": ["reacts too slowly to stay", "reacts too slowly to stay", "reacts too slowly to stay"], "rev-vdW-DF2": ["reacts too slowly to stay", "reacts too slowly to stay", "reacts too slowly to stay"], "optB88-vdW": ["reacts too slowly to stay", "reacts too slowly to stay", "reacts too slowly to stay"], "HSE06-D3(BJ)": ["reacts too slowly to stay", "reacts too slowly to stay", "reacts too slowly to stay"], "ωB97M-V": ["reacts too slowly to stay", "reacts too slowly to stay", "reacts too slowly to stay"]}}, "log10_of_the_precursor's_uptake_on_TiN(100)_over_that_on_Si₃N₄": {"without the inhibitor": {"r²SCAN+rVV10": [0.3, 1.1, 1.6], "rev-vdW-DF2": [0.7, 1.5, 2.0], "optB88-vdW": [0.0, 0.5, 1.1], "spread": [0.7, 1.0, 0.9]}}, "at_400_C": {"the inhibitor": "By r²SCAN+rVV10, on TiN(100) the inhibitor stays, and on Si₃N₄ it reacts too slowly to stay. On TiN(100) the layer's form lasts only if the H that it loses is carried off. On TiN(100) the layer may decompose far sooner than calculated, by a scission that wasn't searched. On TiN(100) no rate is given for the layer's loss by NH₃. On Si₃N₄ the inhibitor would react in about 10^3.8 s, so a longer dose or a slightly lower barrier would leave some of it. The film's own surface is like TiN(100), so in this model further doses of the inhibitor would fare on the film as they do there.", "without the inhibitor": "By r²SCAN+rVV10, on TiN(100) the precursor binds by 4.3 eV and stays, and is assumed to be taken up at every collision, which is an upper limit, as any barrier on its way in is left out. On Si₃N₄ the precursor is taken up by reacting (N–H* + TiBr₄ → N–TiBr₃* + HBr), at about 10^3 s⁻¹. On Si₃N₄ that reaction may have an easier way than the one that is given, so the rate may be too low. Its calculated uptake is at least tenfold faster on TiN(100) by r²SCAN+rVV10 and rev-vdW-DF2, but within tenfold on the two by optB88-vdW. It's over 1 s⁻¹ on both by all 3 methods."}}, "run_times": {"about": "Measured hours of all the calculations that this pair draws on, most of which other records share. A card is a GPU.", "programs": ["dft", "dft", "PET-MAD-S 1.6.0", "simple-dftd3 1.7"], "r²SCAN+rVV10": {"core_hours": 1980.5}, "rev-vdW-DF2": {"core_hours": 175.34}, "optB88-vdW": {"core_hours": 223.96}, "HSE06-D3(BJ)": {"core_hours": 4.34, "card_hours": 0.07}, "ωB97M-V": {"core_hours": 33.15, "card_hours": 0.13}, "searches, and other runs": {"core_hours": 893.45, "card_hours": 0.24}}}